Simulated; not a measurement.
{"film": "amorphous In–Ga–Zn oxide (In:Ga:Zn = 1:3:6)", "defect": "one H in an oxygen vacancy", "method": "Plane-wave PAW DFT in VASP 6.6.1, with the potentials In_d, Ga_d_GW, Zn, O and H, at 450 eV, in a periodic amorphous cell of about 72 metal atoms, made self-consistent at the one k-point (¼, ¼, ¼). Each run begins with a rough one in PBEsol, which in a charged cell gives a BRMIX warning, as it starts from neutral atoms. Every run is a single point at a structure that r²SCAN relaxed in our DFT code, in a cell that a learned potential had quenched. A defect's structure is a minimum from a search about one site. It needn't be the lowest there, nor its charge the stable one. The cell has one defect for about 100 O, and a uniform background cancels any charge. Its O are matched to the perfect film's by the least movement, which also names any vacant site, and a distance from the defect is from the nearest of that site and its H. r²SCAN and LAK are meta-GGAs, and HSE06 is a screened hybrid. A shift is a core electron's binding energy, as XPS sees it, less its element's mean in the perfect cell. An initial-state shift has no hole, and is that of the depth of r²SCAN's 1s level, for the metals too. A shift with the hole comes from the cost in total energy of taking an electron from one atom's O 1s, In 3d, Ga 2p or Zn 2p shell and out of the cell, while the valence electrons relax, without spin, and the atoms and the other core electrons are held. That cost less the 1s level's depth is set against its mean over eight O, or two atoms of that metal, drawn at random from the perfect cell, and the difference is added to the initial-state shift. A defect's cell is aligned with the perfect one on the levels of the half of the atoms that lie furthest from the defect. The atoms described are any hydroxyl's O, the nearest metal to any H on metal and, where electrons are trapped, the nearby metal or pair of metals whose spheres gain most s electrons in r²SCAN. Beside an H, those must also match the metals that hold the electrons in our DFT code. If that leaves no O or no metal, the most changed one is added, which is that within 4 Å whose 1s level the defect moves most, up or down. In, Ga and Zn count as bonded to O within 2.65, 2.35 and 2.5 Å, and to H within 2.45, 2.2 and 2.25, and H to O within 1.3.", "film's_making": "The film is modelled by 8 cubic, periodic and stoichiometric cells of 154 atoms, with no surface and no hydrogen of their own. A learned potential cooled each from a melt, at 10 K/ps from 1,900 to 700 K, at no pressure. r²SCAN relaxed the cells to zero pressure, though a cube keeps a shear stress of about 1 GPa, and aged them: it put a vacancy (neutral, and +2) or a proton at each O, or a hydride beside each metal atom, relaxed, undid that and relaxed again, and kept any form that was over 0.04 eV lower with no O–O or metal–metal bond. A wider search can still find lower ones. A sputtered or ALD film isn't made so, and its structure may differ.", "known_errors": "An initial-state shift can have the wrong sign beside a defect: in our first 450 or so defects, r²SCAN's hole added 0.4 to 1.0 eV at a hydroxyl, and took 0.3 to 1.0 eV from a metal with trapped electrons, 0.2 ± 0.1 from a hydride's metal and 0.1 ± 0.2 from an O beside a vacancy. Beside a charged defect that was alone, with no free carriers, the shifts would be roughly 0.2 eV higher for each positive charge and lower for each negative one, which can be 100% of them, and that isn't added. The few drawn atoms leave the zero of the shifts with a hole unsure by about 0.04 eV, or 8% of a shift of 0.5 eV. In five defects' cells, a cutoff of 600 eV or four k-points moved r²SCAN's shifts by at most 0.01 eV, or 2% of their mean size. Between gases, such shifts were within about 5% of those of PySCF with all electrons, though each metal had only two or three gases. No larger cell was tried, and no second code has repeated a film.", "lab_check": "Against hydroxyls' measured O 1s shifts in eight crystalline hydroxides and oxyhydroxides, r²SCAN's were 14% (0.16 eV) off on average, mostly too small, which passes our bar of 25%. LAK's and HSE06's were 12% off. In amorphous InGaZnO₄, ZnGa₂O₄ and ZnAl₂O₄, seven separations of O 1s from a metal's line, less the same in that metal's own oxide, were 92% (0.23 eV) off in r²SCAN, which misses that bar, though the sources themselves scatter by 0.1 to 0.3 eV. The shifts of metal–metal bonds in GaSe and InSe had the right sign and were 33% too small, but are too few for a test. No shift at a vacancy or a hydride was checked.", "series": "XPS shifts: single H atoms in oxygen vacancies in amorphous In–Ga–Zn oxide (In:Ga:Zn = 1:3:6)", "cell": {"name": "cell 6, site 96", "atoms_with_no_defect": "In7 Ga21 Zn42 O84", "side_Å": 12.43, "film's_density_g/cm³": 5.44}, "charge": "−1", "hydrogen_is": "H on metal", "metals_about_the_vacant_site_in_the_perfect_film": "In3Zn", "atoms_within_4_Å_of_the_defect_or_described_below,_by_their_numbers_in_this_cell,_xyz_in_Å": "the vacant site: 0.77 -0.10 0.42; H 153: 0.00 0.00 0.00; Zn 60: -1.47 0.11 0.69; In 1: 0.41 0.45 -1.84; In 6: 1.79 -1.03 2.01; In 4: 2.92 0.98 -0.03; O 106: -1.71 0.64 -1.89; O 103: -1.98 -1.80 -0.01; O 93: 1.19 2.31 -0.67; O 145: -0.76 1.68 1.97; O 79: -0.15 -1.76 -2.04; O 126: 0.03 -2.40 1.79; O 101: 2.50 -0.08 -1.77; In 0: -0.14 -2.94 -0.23; Ga 18: -2.14 -1.19 -1.76; Zn 30: 0.10 3.00 0.84; O 100: 3.95 -0.35 1.29; O 118: -3.22 0.63 1.26; In 5: 0.03 0.95 3.75; O 134: 1.43 -0.55 4.14; O 77: 1.90 -3.70 -0.24", "about_this_form": ["In r²SCAN this form's highest filled level lies over the conduction edge or within 0.3 eV of it, so in a larger cell the band may take its electrons.", "Its H is bonded as at charge +1, and metals nearby trap the two further electrons. Except in Ga-rich films with no In, such forms nearly always lie over their site's form at +1 in HSE06, even with the Fermi level at the conduction edge."], "atoms": [{"line": "O 1s of atom 100", "is": "the most changed O within 4 Å", "neighbours_(and_how_many_O_each_metal_has)": "Zn at 1.91 Å (4 O), Zn at 1.94 Å (4 O), In at 2.14 Å (5 O), In at 2.37 Å (4 O)", "from_the_defect_Å": 3.3, "in_the_perfect_film": "Zn at 2.03 Å (4 O), Zn at 2.03 Å (4 O), In at 2.16 Å (6 O), In at 2.16 Å (5 O)", "moved_from_there_Å": 0.36, "initial-state_shift_in_r²SCAN_eV": -0.36, "of_which_the_change_from_the_perfect_film_eV": -0.79, "shift_with_the_hole_eV": {"r²SCAN": -0.86, "LAK": -0.93, "HSE06": -0.93}}, {"line": "Zn 2p of atom 60", "is": "the nearest metal to an H on metal", "neighbours": "O at 1.92, 2.09 and 2.15 Å; H at 1.62 Å; nearest metal Ga at 2.85 Å", "from_the_defect_Å": 1.62, "in_the_perfect_film": "O at 2.04, 2.06, 2.08, 2.15 and 2.25 Å; nearest metal Ga at 2.84 Å", "moved_from_there_Å": 0.14, "initial-state_shift_in_r²SCAN_eV": 0.69, "of_which_the_change_from_the_perfect_film_eV": 0.48, "shift_with_the_hole_eV": {"r²SCAN": 0.34, "LAK": 0.35, "HSE06": 0.3}}, {"line": "In 3d of atom 6", "is": "a metal with a share of the trapped electrons", "neighbours": "O at 2.21, 2.24, 2.36 and 2.37 Å; nearest metal In at 3.07 Å", "from_the_defect_Å": 2.1, "in_the_perfect_film": "O at 2.12, 2.12, 2.12, 2.16 and 2.23 Å; nearest metal Ga at 3.24 Å", "moved_from_there_Å": 0.22, "s_electrons_gained_in_r²SCAN": 0.26, "initial-state_shift_in_r²SCAN_eV": 0.08, "of_which_the_change_from_the_perfect_film_eV": -0.2, "shift_with_the_hole_eV": {"r²SCAN": -0.69, "LAK": -0.69, "HSE06": -0.79}}], "other_atoms_within_4_Å": {"columns": "the atom (and its neighbours), its distance from the defect in Å, its initial-state shift in r²SCAN, and the change in that from the perfect film, in eV", "rows": ["In 1 (5 O and 1 H, was 6 O) 1.94 -0.21 0.06", "In 4 (5 O, was 6 O) 2.45 0.01 -0.01", "O 106 (InGaZn, was InGaZn2) 2.62 -0.33 -0.48", "O 103 (InGaZn2) 2.68 -0.04 -0.08", "O 93 (In2Zn2) 2.68 0.28 0.07", "O 145 (InZn3) 2.70 0.21 -0.07", "O 79 (In2GaZn) 2.70 -0.11 -0.07", "O 126 (In2Zn2) 2.77 -0.37 -0.10", "O 101 (In2Zn2) 2.80 -0.42 0.11", "In 0 (5 O) 2.95 -0.06 0.01", "Ga 18 (5 O) 3.02 -0.31 -0.17", "Zn 30 (4 O) 3.11 0.16 0.01", "O 118 (Zn4) 3.52 0.04 0.20", "In 5 (5 O) 3.57 -0.23 -0.12", "O 134 (In2Zn2) 3.80 0.08 -0.26", "O 77 (InGaZn) 3.83 0.18 -0.07"]}, "initial-state_shifts_in_r²SCAN_of_the_cell's_83_O": {"mean_change_from_the_perfect_film_of_the_11_within_4_Å_eV": -0.14, "greatest_eV": {"here": 1.1, "at_the_same_sites_in_the_perfect_film": 1.05}, "number_over_+0.8_eV": {"here": 2, "at_the_same_sites_in_the_perfect_film": 3}}, "rough_addition_to_the_shifts_beside_the_defect_if_it_were_alone,_with_no_background_or_free_carriers,_as_a_point_charge_in_the_film's_calculated_static_permittivity_eV": -0.23, "mean_seconds_for_one_hole_on_16_vCPUs,_with_the_last_two_starting_from_r²SCAN's_orbitals": {"the start in PBEsol": 180, "r²SCAN": 247, "LAK": 376, "HSE06": 2180}, "run_times": ["r²SCAN ground state, with core levels and field gradients, in VASP, 2 runs (154 atoms): 434 to 542 s each on 16 vCPUs (AMD EPYC, Intel Xeon).", "single points with a core hole in r²SCAN, then LAK, then HSE06, in VASP, 3 runs (154 atoms): 2,251 to 3,879 s each on 16 vCPUs (AMD EPYC, Intel Xeon).", "LAK ground state, with core levels and field gradients, in VASP (154 atoms): 729 s on 16 vCPUs (AMD EPYC).", "HSE06 ground state, with core levels and field gradients, in VASP (154 atoms): 3,027 s on 16 vCPUs (AMD EPYC)."]}